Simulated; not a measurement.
{"formula": "CsRb2HgF6", "space_group": "P2_1/c", "property": "relaxed structure and formation energy", "method": {"name": "r²SCAN", "program": "dft", "known_error": "On oxides and halides in our tests, it missed measured formation enthalpies by 0.07 eV per atom and volumes by 1% on average. Its competing phases and elements may have used any of our builds. Put on one zero, their energies agreed within 0.13 meV per atom in nine of ten, but about one magnetic run in fifty ended in another state."}, "notes": ["A learned potential took the relaxation's first steps, and DFT finished it. No distortion of lower symmetry was looked for, except any that an order of spins or orbitals brings, so the crystal may be unstable against one.", "The values with spin–orbit coupling rest on a further run, with no atom moved and the spins started along c. All the others leave it out.", "The hull is built from a list of measured and predicted phases of these elements, in the same method. Most of those were relaxed by a learned potential and then loosely by DFT, which in a few left the potential's cell as it was.", "A label such as F1 counts that element's sites, in the structure's order.", "The formation energy is relative to bcc Cs, bcc Rb, solid Hg and F₂ molecules.", "Our list of phases has no other structure of this formula, so none was compared.", "Its gap is called direct or indirect in the zone of the magnetic cell, which is twice as large as the crystal's primitive cell and folds its bands.", "r²SCAN can choose the wrong magnetic order, or give one to a crystal that really has none."], "caution": "Some of these results are doubtful; see the notes after them.", "values": {"formation_energy_eV_per_atom": -2.31, "energy_above_hull_meV_per_atom": 20, "cohesive_energy_eV_per_atom": 3.1, "band_gap_eV": 0.41, "gap_is_direct": true, "least_direct_gap_eV": 0.41, "density_g_per_cm3": 4.72, "volume_Å3_per_atom": 21.75, "magnetic_order": "antiferromagnetic", "kind_of_order_is_decided_in_this_method": false, "net_moment_μB_per_formula_unit": 0.0, "formation_energy_with_spin_orbit_eV_per_atom": -2.315, "band_gap_with_spin_orbit_eV": 0.44, "dimensions_of_bonding": 3, "is_polar": false, "nearest_neighbours_Å": {"Hg–F": 2.1, "Rb–F": 2.72, "Cs–F": 2.87}, "neighbours": {"Cs": "6 F (2 at 2.87, 2 at 2.91 and 2 at 2.98 Å) [CsF₆ octahedron, angles 75 to 105°]", "Rb": "7 F at 2.72 to 3.32 Å [1 more F at 3.98 Å]", "Hg": "6 F (4 at 2.10 and 2 at 2.37 Å)", "F1": "1 Hg at 2.10 Å, 1 Cs at 2.87 Å and 3 Rb (1 at 2.88, 1 at 3.08 and 1 at 3.32 Å)", "F2": "1 Hg at 2.37 Å, 2 Rb at 2.72 and 2.79 Å and 1 Cs at 2.91 Å", "F3": "1 Hg at 2.10 Å, 2 Rb at 2.83 Å and 1 Cs at 2.98 Å"}, "shortest_distances_of_other_pairs_Å": {"Cs–Rb": 3.9, "Rb–Hg": 3.94}, "lowest_mixture_of_other_formulas": [{"formula": "Cs2HgF5", "space_group": "Pnma", "share_of_atoms": 0.4, "formation_energy_eV_per_atom": -2.209, "structure_is_by_analogy": true}, {"formula": "Rb4HgF6", "space_group": "R-3c", "share_of_atoms": 0.275, "formation_energy_eV_per_atom": -2.569, "structure_is_from": "Alexandria"}, {"formula": "Rb2HgF6", "space_group": "P-3m1", "share_of_atoms": 0.225, "formation_energy_eV_per_atom": -2.011, "structure_is_from": "OQMD"}, {"formula": "RbF", "space_group": "Fm-3m", "share_of_atoms": 0.1, "formation_energy_eV_per_atom": -2.87, "structure_is_from": "the Materials Project"}], "energy_above_that_mixture_meV_per_atom": 20}, "structure": {"cell": {"a": 6.641, "b": 7.094, "c": 11.142, "beta": 124.04}, "sites": [["Cs", "2a", 0, 0, 0], ["Rb", "4e", 0.2141, 0.0458, 0.7375], ["Hg", "2d", 0.5, 0, 0.5], ["F", "4e", 0.2132, 0.1647, 0.4717], ["F", "4e", 0.2169, 0.7484, 0.3946], ["F", "4e", 0.4211, 0.0888, 0.2982]], "relaxed_in": "r²SCAN", "before_relaxation": {"source": "a calculated one from the Alexandria database", "space_group": "P2_1/c", "cell": {"a": 6.708, "b": 7.12, "c": 11.588, "beta": 124.37}, "sites": [["Cs", "2a", 0, 0, 0], ["Rb", "4e", 0.222, 0.0472, 0.7383], ["Hg", "2d", 0.5, 0, 0.5], ["F", "4e", 0.192, 0.1669, 0.4621], ["F", "4e", 0.2449, 0.7477, 0.4096], ["F", "4e", 0.4097, 0.0811, 0.2899]]}}, "notes_on_the_results": {"notes": ["The lowest orders that were compared lie within 1 meV per magnetic atom of each other, so in this method the crystal would order only below about 10 K, if at all, unless other pairs of spins couple more strongly.", "The magnetic order is undecided, since the lowest states are too close to rank with confidence.", "The gap depends on the order: in r²SCAN and on the same k-points, another state, with a net moment of 1.0 μB per formula unit, has a gap that is 0.13 eV narrower.", "Spin–orbit coupling changes the gap by at most a third, and on average narrows the direct gaps by under a third of the least one, so the bands are taken not to be inverted by it. Its band edges weren't searched for again with spin–orbit coupling, so its gap with that may be too wide.", "In r²SCAN, a gap as narrow as this crystal's is often half the real one, or less."]}, "run_times": {"relaxation_and_ground_state": ["The learned potential PET-MAD, first guess at the structure, which DFT may not use (20 atoms): 11 s on 4 vCPUs (Intel Xeon).", "r²SCAN single point, 2 runs (20 atoms): 20 s (36 k-points, light settings) and 35 s (24 k-points, spin-polarised) on 4 vCPUs (Intel Xeon).", "r²SCAN single point, 15 runs (spin-polarised): from 11 s (20 atoms, 36 k-points, light settings) to 77 s (40 atoms, 48 k-points) on 16 vCPUs (Intel Xeon), summing to 6.5 min.", "r²SCAN relaxation (20 atoms, 96 k-points, spin-polarised, 12 steps): 78 s on 16 vCPUs (Intel Xeon).", "r²SCAN single point with band energies, 3 runs (40 atoms, spin-polarised): from 42 s (16 k-points, bands at 12 k-points) to 4.4 min (48 k-points, bands at 68 k-points) on 16 vCPUs (Intel Xeon), summing to 6.4 min.", "r²SCAN+SOC single point with band energies (40 atoms, 16 k-points, bands at 12 k-points): 4.6 min on 16 vCPUs (Intel Xeon).", "Together these used 5.1 vCPU-hours."]}}